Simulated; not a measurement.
{"kind": "the pinning of a ferroelectric domain wall by a point defect", "material": "Hf₀.₅Zr₀.₅O₂ (ordered, in planes that alternate along c)", "phase": "the polar orthorhombic phase (Pca2₁), with its long axis a, its polar and spacer layers of oxygen stacked along b, and its polar axis c. Its non-polar parent is taken as the cubic fluorite", "condition": "on its own relaxed lattice", "wall": "180° wall on (100), with the tetragonal pattern kept and the polar layers in register", "domains": "B is A under the operation (−a,b,−c) about a cation's site of the cubic fluorite. The tetragonal pattern is the oxygen columns' alternating shift along a.", "route": "As the wall moves, each oxygen stays within its own tetrahedron of cations.", "defect": "N in place of O, with a charge of −1", "site": "at (0.25, 0.25, 0.25) of the non-polar parent's cell. The oxygen's site has 4 cation neighbours in A and 4 in B", "method": "Plane-wave PAW DFT at 0 K, with no applied field and no zero-point energy, in our DFT code, whose builds are named with the runs below. The main method is r²SCAN+rVV10, on whose forces the structures were relaxed. The periodic cell has 192 sites and two walls, and is 42 Å long. Its vectors are held at the clean cell's, midway through a step. The defect repeats every 7.1 Å along the wall, one to 51 Å², and every energy is for that area. A uniform background balances its charge, with no correction. Its images make a charged sheet, whose field can attract a wall that is more polarisable than a domain. One wall was put at 6 places, 2.6 Å apart. At each, the defect began on its own site, wherever the switching had carried that, and its diffusion wasn't searched. Deep in a domain the defect lies 10.5 Å or more from either wall. Each time DFT relaxed it, the learned potential PET-MAD then relaxed 11 shaken copies, and DFT tried the lowest other forms that it found, and those from the wall's other places, if any. PET-MAD also relaxed up to 12 starts each time with one nearby oxygen moved by about 1 Å. DFT tried up to three low forms from those, and any like forms from the other places, short of a hop, which lowered none of the structures. A wall's stated distance leaves out any slide or lean of under a fifth of a step. At its lowest place, the host's moves and any empty site count from a clean cell whose wall lies only about there, which can shift them by 0.1 Å or more. A climbing elastic band joins each place to the next. It began on the clean wall's path, and on another too where PET-MAD found a lower one from other orders of the moving rows. The values in r²SCAN, PBEsol, LDA and HSE06 are single points on the main method's structures, stretched to each one's own lattice, which tend to agree better than separate relaxations would. Our DFT code's energies are on a shifted 2×2×1 k-mesh, at a cutoff of 540 eV (510 in HSE06). Its search for lower electronic states was on for each of those points, which were closed shells, without spin.", "numerical_checks": "For 55 cases in AlN, GaN and ZnO, a cell of 1.5 or 2 times the area, with longer columns, changed 54 bindings by 0.012 eV on average (7% of their mean size, and 0.15 eV at most, though some under 0.04 eV rose by half or more), and one by 0.22 eV, or 46% (GaN's N vacancy with a charge of +3, which took another form in the wider cell). But the barrier through the defect, less the clean wall's, fell in 46 of the 47 that have one, on average by about 100% of its mean size, and in nine enough to change its sign. For three defects in PbTiO₃, at 2.25 times the area, those two changes were 27% and 87%. For six at HfO₂'s Pbca wall, at twice the area, they were 7% and 104%, and for a charged vacancy the second changed sign. At another of HfO₂'s (010) walls three bindings fell by 8 to 38%, most for a charged vacancy that had held the wall partway through a step. So barriers, and such bindings, hold only for the cell that is named. Other walls of fluorites, and the niobates, hadn't been compared so. In 16 cases VASP's bindings on the same structures differed by 4% on average. Three times as many shaken copies changed none of 15 defects in AlN, HfO₂ and PbTiO₃ by over 1 meV, but shakes can miss a lower form altogether. Only fluorites can have had such starts, and the method says if they did. ", "series": ["The 180° wall on (100), with the tetragonal pattern kept and the polar layers in register, moving so that each oxygen stays within its own tetrahedron of cations, in Hf₀.₅Zr₀.₅O₂ (ordered, in planes that alternate along c), on its own relaxed lattice, with a defect at (0.25, 0.25, 0.25) of the non-polar parent's cell, in a supercell of 192 sites, changing the defect", "The 180° wall on (100), with the tetragonal pattern kept and the polar layers in register, moving so that each oxygen stays within its own tetrahedron of cations, with N in place of O, with a charge of −1, at (0.25, 0.25, 0.25) of the non-polar parent's cell, in a supercell of 192 sites, changing the crystal"], "lab_check": "No measured wall energy, barrier or binding energy was found for HfO₂ or ZrO₂, so these values are unchecked. Of the first twelve 180° walls calculated in Hf₀.₅Zr₀.₅O₂, the main method's lowest is the one that is locally Pbca, which is the one that has been imaged (PMC8814215). That is a weak test, since earlier calculations agree. A preprint's line scans find more La at two of HfO₂'s walls than in the domains (arXiv:2603.15041), and our mark, set beforehand, was that La paired with a vacancy binds by over 0.05 eV at more than half of the walls. It does so at four of the six that were calculated, one of them by only 0.07 eV, and the other two give no binding, since the vacancy hops. That too is weak, as it tests only a sign, and our rule for telling a hop was settled after those runs.", "doubts": ["A free wall's step shifts one domain by 0.6 Å against the other. The fixed cell hinders that, which favours places midway through a step.", "Some of these results are doubtful; see the notes after them."], "frame": "The wall lies in the xy plane, with the domain A above it and B below, and a step moves it upwards, so that B grows. From the non-polar parent, A's cations are shifted against its anions towards +x, and B's towards −x, and at a 90° wall both towards +z as well. A row is a line of atoms along x.", "meanings": "The binding energy is how far the lowest of the wall's places lies below the defect deep in the domain that it prefers. It's about zero or negative for a defect that repels the wall. It's counted from the named site, and another may be far lower even in a domain. The highest climb is the largest rise from any place to a later one as the wall passes, where steps beyond those calculated are taken to have the clean barrier.", "binding_energy_eV": {"r²SCAN+rVV10": -0.018, "r²SCAN": -0.026, "PBEsol": -0.018, "LDA": -0.011, "HSE06": -0.018}, "energy_deep_in_B_less_that_deep_in_A_eV": {"r²SCAN+rVV10": -0.015, "r²SCAN": -0.015, "PBEsol": -0.017, "LDA": -0.017, "HSE06": -0.015}, "clean_wall's_barrier_eV": {"r²SCAN+rVV10": 0.281, "r²SCAN": 0.292, "PBEsol": 0.294, "LDA": 0.293, "HSE06": 0.297}, "barrier_of_the_step_through_the_defect_upwards_and_downwards_eV": {"r²SCAN+rVV10": [0.329, 0.33], "r²SCAN": [0.328, 0.337], "PBEsol": [0.341, 0.345], "LDA": [0.354, 0.35], "HSE06": [0.328, 0.339]}, "highest_climb_to_pass_the_defect_upwards_and_downwards_eV": {"r²SCAN+rVV10": [0.402, 0.417], "r²SCAN": [0.411, 0.425], "PBEsol": [0.397, 0.414], "LDA": [0.405, 0.416], "HSE06": [0.399, 0.414]}, "agreement": "The methods agree on the sign of the defect's binding energy to the wall, and span 58% of the largest value. The methods agree on the sign of the barrier of the step through the defect, as the mean of its two directions, less the clean wall's, and span 37% of the largest value. The methods agree on the sign of the highest climb to pass the defect, in the harder direction, less the clean wall's barrier, and span 14% of the largest value.", "as_the_wall_passes": {"states": ["defect deep in A", "wall 5.3 Å below the defect", "top of band 1", "wall 2.6 Å below the defect", "top of band 2", "wall 0.0 Å below the defect", "top of band 3", "wall 2.6 Å above the defect", "top of band 4", "wall 5.2 Å above the defect", "top of band 5", "wall 7.9 Å above the defect", "defect deep in B"], "energies_eV": {"r²SCAN+rVV10": [0.0, 0.042, 0.306, 0.003, 0.26, 0.073, 0.402, 0.072, 0.391, 0.052, 0.324, 0.037, -0.015], "r²SCAN": [0.0, 0.045, 0.322, 0.011, 0.274, 0.082, 0.411, 0.073, 0.406, 0.053, 0.339, 0.038, -0.015], "PBEsol": [0.0, 0.037, 0.316, 0.001, 0.265, 0.055, 0.397, 0.052, 0.389, 0.037, 0.326, 0.027, -0.017], "LDA": [0.0, 0.035, 0.311, -0.006, 0.263, 0.045, 0.399, 0.049, 0.384, 0.035, 0.322, 0.026, -0.017], "HSE06": [0.0, 0.038, 0.317, 0.004, 0.267, 0.071, 0.399, 0.06, 0.394, 0.042, 0.332, 0.031, -0.015]}}, "in_r²SCAN+rVV10": {"clean_wall_energy_mJ_per_m2": 250, "single_domain": {"lattice_Å": {"a": 5.251, "b": 5.039, "c": 5.063}, "change_of_polarisation_as_the_wall_passes_by_Berry_phases_µC_per_cm2": 107.8}, "deep_in_A": {"N in place of O": {"distances_to_the_nearest_counter_ions_Å": [2.07, 2.11, 2.16, 2.17], "Bader_charge": -1.71}, "furthest_move_of_a_host_atom": "Zr, by 0.08 Å"}, "deep_in_B": {"N in place of O": {"distances_to_the_nearest_counter_ions_Å": [2.08, 2.1, 2.17, 2.18], "Bader_charge": -1.7}, "furthest_move_of_a_host_atom": "O, by 0.07 Å"}, "at_the_lowest_of_the_wall's_places": {"N in place of O": {"distances_to_the_nearest_counter_ions_Å": [2.07, 2.09, 2.17, 2.21], "Bader_charge": -1.72}, "furthest_move_of_a_host_atom": "Zr, by 0.08 Å"}}, "from_the_last_filled_level_to_the_first_empty_one_on_the_k-mesh_deep_in_A_deep_in_B_and_at_the_lowest_place_eV": {"about": "The charged sheet bends the bands across this cell, which can narrow these by 1 eV or more, and in a squat cell its images can widen them. So they're neither the crystal's gap nor a lone defect's level.", "r²SCAN+rVV10": [3.31, 3.35, 3.29], "HSE06": [4.26, 4.29, 4.26], "with_the_walls_and_no_defect": {"r²SCAN+rVV10": 4.38, "HSE06": 5.51}}, "structure_in_r²SCAN+rVV10": {"about": "The atoms within 3.9 Å of the defect at the lowest of the wall's places, in Å from it.", "atoms": ["N 0.000 0.000 0.000", "Zr 1.247 -0.977 -1.327", "Hf -1.262 1.306 -1.034", "Hf -1.221 -0.948 1.529", "Zr 1.268 1.351 1.201", "O -2.559 0.010 0.220", "O -0.480 2.458 0.642", "O 2.594 0.012 0.206", "O 0.017 0.425 2.675", "O -0.194 0.193 -2.701", "O -0.519 -2.674 0.680", "O -0.124 -2.384 -2.061", "O 2.143 2.433 -0.456", "O -0.114 2.652 -2.058", "O 2.115 -2.612 -0.437", "O 2.374 0.455 -2.422", "O 2.025 -1.939 2.130", "O -2.685 0.438 -2.417", "O -2.491 0.431 2.821", "O -2.948 2.427 -0.437", "O 2.567 0.419 2.831", "O -0.516 -1.964 3.317"]}, "notes_on_the_results": {"doubts": ["The clean barrier in this cell is 11% below that of the same wall in its narrowest cell, for equal areas."]}, "run_times": ["r²SCAN+rVV10 relaxation of the unit cell in our DFT code, with starts or steps proposed by the learned potential PET-MAD, and its Berry phases (12 atoms): 55 s on 8 vCPUs (AMD EPYC).", "r²SCAN+rVV10 relaxations and elastic bands of a clean wall in our DFT code, with starts or steps proposed by the learned potential PET-MAD and a rough term for long-range fields (96 atoms): 2,003 s on 16 vCPUs (AMD EPYC).", "r²SCAN+rVV10 single points in our DFT code, with a search for lower electronic states, 3 runs (96 to 192 atoms): 882 to 2,652 s each on 16 vCPUs (AMD EPYC, Intel Xeon).", "r²SCAN+rVV10 relaxations and elastic bands of the clean wall in the defect's cell, in our DFT code, with starts or steps proposed by the learned potential PET-MAD (192 atoms): 2,505 s on 32 vCPUs (AMD EPYC).", "r²SCAN+rVV10 relaxations of the defect with the wall at one place, in our DFT code, with starts or steps proposed by the learned potential PET-MAD, 8 runs (192 atoms): 247 to 606 s each on 16 vCPUs (AMD EPYC, Intel Xeon).", "r²SCAN+rVV10 relaxations in our DFT code, where the defect's forms at the wall's places differed, from each other's: 6 s on 16 vCPUs (Intel Xeon).", "a search by the learned potential PET-MAD for forms of the defect with one anion moved far, and r²SCAN+rVV10 relaxations in our DFT code of any low ones, 8 runs: 88 to 181 s each on 16 vCPUs (AMD EPYC, Intel Xeon).", "r²SCAN+rVV10 elastic bands of one step of the wall, in our DFT code, with starts or steps proposed by the learned potential PET-MAD, 5 runs (192 atoms): 1,711 to 2,176 s each on 16 vCPUs (AMD EPYC, Intel Xeon).", "r²SCAN relaxation of the unit cell in our DFT code, with starts or steps proposed by the learned potential PET-MAD, and its Berry phases (12 atoms): 61 s on 8 vCPUs (AMD EPYC).", "r²SCAN single points in our DFT code, with a search for lower electronic states, 2 runs (192 atoms): 1,176 to 2,575 s each on 16 vCPUs (AMD EPYC).", "PBEsol relaxation of the unit cell in our DFT code, with starts or steps proposed by the learned potential PET-MAD, and its Berry phases (12 atoms): 62 s on 8 vCPUs (AMD EPYC).", "PBEsol single points in our DFT code, with a search for lower electronic states, 2 runs (192 atoms): 437 to 660 s each on 16 vCPUs (Intel Xeon).", "LDA relaxation of the unit cell in our DFT code, with starts or steps proposed by the learned potential PET-MAD, and its Berry phases (12 atoms): 55 s on 8 vCPUs (AMD EPYC).", "LDA single points in our DFT code, with a search for lower electronic states, 2 runs (192 atoms): 300 to 1,931 s each on 16 vCPUs (AMD EPYC, Intel Xeon).", "HSE06 relaxation of the unit cell in our DFT code, with starts or steps proposed by the learned potential PET-MAD (12 atoms): 60 s on 8 vCPUs (AMD EPYC).", "HSE06 single points in our DFT code, with a search for lower electronic states (192 atoms): 170 s on one H100.", "HSE06 single points in our DFT code, with a search for lower electronic states (192 atoms): 10,242 s on 32 vCPUs (AMD EPYC)."]}